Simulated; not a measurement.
{"formula": "Ba6PtIn2O", "space_group": "Fm-3m", "property": "orbital make-up of the electronic states", "method": {"name": "r²SCAN, with Löwdin's projections of the states", "program": "our DFT code", "known_error": "In our tests on 61 crystals, our DFT code and VASP agreed within 0.05 eV on a centre and 1 point on a share nine times in ten, but another choice of orbitals often changes a share by 10 to 60% of itself, and typically moves a centre by 0.1 eV, or by 0.3 for an early metal's d and 0.7 for a metal's p."}, "notes": ["Our DFT code projects the states on free atoms' orbitals, made orthogonal by Löwdin's method, and our own script averages over energy, so counts and shares are approximate.", "A shell's centre is the mean energy of the middle 80% of its filled states, over all its element's atoms, and its marks are the means around their 10% and 90% points. Its count includes its share of the bonds, so a formally empty shell has one too.", "What a shell has below the lowest energy that is counted, as in the 2s bands of N, O and F, is left out, so its count can be short.", "Energies are from the Fermi level, and states are counted down to −12 eV, or −17 for Ba 5p and In 5s. A shell may have gaps between its marks, so its centre is a mean and needn't be a level. Weight in a distant band can pull a mark far out, and the centre too.", "Densities of states are of both spins, and are converged to about 5%, except beside narrow peaks and in dips. Those at the Fermi level are averaged over about 0.1 eV, so beside a steep edge they take in its tail.", "The rest of the states lies in shells that aren't named, such as most elements' outer s, or in no orbital, as between the atoms. Most metals' empty p shells aren't projected on, so their neighbours' counts and shares take in part of that weight.", "The empty d shell of Ba is projected on for the shares, and not for the counts.", "The d shell of Ba is wide enough to take in part of the neighbours' states, so its weight at the Fermi level can be too high.", "These states are calculated without spin–orbit coupling, which would split Ba 5p, In 5p and Pt 5d."], "caution": "The crystal's structure or ground state is in some doubt; see the notes after the results.", "values": {"filled_shells": {"Ba 5p": {"electrons_per_atom": 5.9, "centre_eV": -14.32, "lower_mark_eV": -14.7, "upper_mark_eV": -14.0}, "Pt 5d": {"electrons_per_atom": 9.5, "centre_eV": -3.42, "lower_mark_eV": -3.7, "upper_mark_eV": -3.1}, "In 5s": {"electrons_per_atom": 1.7, "centre_eV": -4.71, "lower_mark_eV": -5.1, "upper_mark_eV": -4.1}, "In 5p": {"electrons_per_atom": 3.1, "centre_eV": -0.66, "lower_mark_eV": -1.3, "upper_mark_eV": -0.2}, "O 2p": {"electrons_per_atom": 5.3, "centre_eV": -4.12, "lower_mark_eV": -4.5, "upper_mark_eV": -3.0}}, "states_at_the_fermi_level_per_eV_per_atom": 0.52, "mean_states_per_eV_per_atom_in_ranges_from_the_fermi_level": {"−1.5 to 0 eV": 0.65, "−0.3 to 0 eV": 0.62, "0 to 0.3 eV": 0.59, "0 to 1.5 eV": 0.79}, "shares_at_the_fermi_level_percent": {"Ba 5d": 48, "In 5p": 43, "In 5s": 1, "Pt 5d": 1, "the rest": 7}, "states_at_the_fermi_level_per_eV_per_atom_of_its_element": {"Ba 5d": 0.42, "Pt 5d": 0.041, "In 5s": 0.022, "In 5p": 1.13, "O 2p": 0.011}}, "structure": {"cell": {"a": 11.55}, "sites": [["Ba", "24e", 0.263, 0, 0], ["Pt", "4a", 0, 0, 0], ["In", "8c", 0.25, 0.25, 0.25], ["O", "4b", 0.5, 0.5, 0.5]], "relaxed_in": "r²SCAN", "starting_structure": "a calculated one from the Alexandria database"}, "ground_state": {"method": "r²SCAN", "program": "our DFT code", "energy_above_hull_meV_per_atom": 86, "magnetic_order": "ferromagnetic"}, "notes_on_the_results": {"notes": ["Within 1.5 eV of the Fermi level the density of states, per eV and atom and averaged over about 0.1 eV, is highest (1.36) at +0.75 eV. It stays above half of that from +0.53 to +1.03 eV. Within 1.5 eV of the Fermi level it is lowest (0.20) at the lower end of that range.", "The remaining notes are on the crystal's structure and ground state.", "DFT often gives a metal weak moments that the real one lacks, so this one's may not be real."]}, "run_times": {"this_property": ["Our DFT code, r²SCAN single point with density of states, 2 runs (10 atoms, 6×6×6 k-mesh, 10×10×10 k-mesh for the density of states, spin-polarised): 59 to 62 s each on 16 vCPUs (Intel Xeon).", "Of these, the runs added for the analysis of the shells (methods run: r²SCAN) used 16 vCPU-minutes.", "Of these, the runs added for the analysis of the Fermi level (methods run: r²SCAN) used 17 vCPU-minutes.", "A calculation may also rest on runs that weren't added for it."]}}